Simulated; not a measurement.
{"series": "GaN with 4 X on cation sites and 4 Zr on cation sites, in a cell of 48 formula units, as a film at +2% strain", "what_changes": "the element X", "about": "These values are gathered from the members' own records, and the series may have further members that aren't given here. A pair of members is compared in the methods that have both. The methods disagree on it if two put it in opposite orders, each by more than any stated margin, and it's otherwise too close to tell if one is within that margin. Signs are counted likewise. A percentage is null where the mean size is within the margin. Agreement between methods doesn't show that they're right.", "quantities": [{"quantity": "the wurtzite phase's gap, in eV", "methods_and_checks": ["DFT, from structures that the learned potential PET-MAD proposed. Each semilocal functional has its own relaxations, and any other method is a single point on those of r²SCAN+rVV10. A film is a bulk cell, strained from its own composition's stress-free wurtzite phase. The gap counts a defect's level. The nearest checks against measurements follow. The HSE06 gap, against AlScN, AlBN, AlYN and ZnMgO films: 12% off on 13 values (mark 10%); the changes are 39% off; 7 of 8 go the right way. This missed our marks."], "members": [{"member": "Mg", "r²SCAN+rVV10": 2.07, "r²SCAN": 2.07, "PBEsol": 1.62, "LDA": 1.81, "HSE06": 2.9}, {"member": "Ca", "r²SCAN+rVV10": 1.89, "r²SCAN": 1.89, "PBEsol": 1.47, "LDA": 1.65, "HSE06": 2.75}, {"member": "Zn", "r²SCAN+rVV10": 1.87, "r²SCAN": 1.87, "PBEsol": 1.44, "LDA": 1.64, "HSE06": 2.74}], "agreement": {"margin": 0.03, "all methods": {"on_each_member's_sign": {"agree": 3, "disagree": 0}, "on_each_pair's_order": {"agree": 2, "disagree": 0, "too_close_to_tell": 1}}, "r²SCAN against r²SCAN+rVV10": {"on_each_member's_sign": {"agree": 3, "disagree": 0}, "on_each_pair's_order": {"agree": 2, "disagree": 0, "too_close_to_tell": 1}, "mean_difference": 0.0, "mean_absolute_difference_as_percent_of_the_mean_size": 0.0, "mean_absolute_difference_in_changes_between_members_as_percent_of_their_mean_size": 0.0}, "PBEsol against r²SCAN+rVV10": {"on_each_member's_sign": {"agree": 3, "disagree": 0}, "on_each_pair's_order": {"agree": 2, "disagree": 0, "too_close_to_tell": 1}, "mean_difference": -0.433, "mean_absolute_difference_as_percent_of_the_mean_size": 22.3, "mean_absolute_difference_in_changes_between_members_as_percent_of_their_mean_size": 15.0}, "LDA against r²SCAN+rVV10": {"on_each_member's_sign": {"agree": 3, "disagree": 0}, "on_each_pair's_order": {"agree": 2, "disagree": 0, "too_close_to_tell": 1}, "mean_difference": -0.243, "mean_absolute_difference_as_percent_of_the_mean_size": 12.5, "mean_absolute_difference_in_changes_between_members_as_percent_of_their_mean_size": 15.0}, "HSE06 against r²SCAN+rVV10": {"on_each_member's_sign": {"agree": 3, "disagree": 0}, "on_each_pair's_order": {"agree": 2, "disagree": 0, "too_close_to_tell": 1}, "mean_difference": 0.853, "mean_absolute_difference_as_percent_of_the_mean_size": 43.9, "mean_absolute_difference_in_changes_between_members_as_percent_of_their_mean_size": 20.0}}}, {"quantity": "the barrier to uniform reversal by the layered hexagonal structure, in meV per formula unit", "methods_and_checks": ["DFT, from structures that the learned potential PET-MAD proposed. Each semilocal functional has its own relaxations, and any other method is a single point on those of r²SCAN+rVV10. A film is a bulk cell, strained from its own composition's stress-free wurtzite phase. A barrier is its top over the starting state, so it leaves out the larger climb from any lower structure on the way. Barriers have no measured values. The nearest checks against measurements follow, for r²SCAN+rVV10. The steepest slope of a uniform reversal's energy against its polarisation, in stress-free cells, against alloy films' coercive fields: 4.0 times as large on 9 values (mark 50%). This missed our marks. In clamped AlScN it's 6 times. Films switch by nuclei and moving walls. That slope's relative changes, against those of coercive fields: the changes are 39% off; 12 of 14 go the right way. This met our marks."], "members": [{"member": "Mg", "r²SCAN+rVV10": 339.8, "r²SCAN": 342.7, "PBEsol": 321.6, "LDA": 334.6, "HSE06": 346.0}, {"member": "Ca", "r²SCAN+rVV10": 343.4, "r²SCAN": 346.7, "PBEsol": 320.8, "LDA": 332.0, "HSE06": 352.7}, {"member": "Zn", "r²SCAN+rVV10": 357.2, "r²SCAN": 359.0, "PBEsol": 337.9, "LDA": 353.3, "HSE06": 363.3}], "agreement": {"margin": 2.0, "all methods": {"on_each_member's_sign": {"agree": 3, "disagree": 0}, "on_each_pair's_order": {"agree": 2, "disagree": 1}}, "r²SCAN against r²SCAN+rVV10": {"on_each_member's_sign": {"agree": 3, "disagree": 0}, "on_each_pair's_order": {"agree": 3, "disagree": 0}, "mean_difference": 2.67, "mean_absolute_difference_as_percent_of_the_mean_size": 0.8, "mean_absolute_difference_in_changes_between_members_as_percent_of_their_mean_size": 8.6}, "PBEsol against r²SCAN+rVV10": {"on_each_member's_sign": {"agree": 3, "disagree": 0}, "on_each_pair's_order": {"agree": 2, "disagree": 0, "too_close_to_tell": 1}, "mean_difference": -20.0, "mean_absolute_difference_as_percent_of_the_mean_size": 5.8, "mean_absolute_difference_in_changes_between_members_as_percent_of_their_mean_size": 25.3}, "LDA against r²SCAN+rVV10": {"on_each_member's_sign": {"agree": 3, "disagree": 0}, "on_each_pair's_order": {"agree": 2, "disagree": 1}, "mean_difference": -6.83, "mean_absolute_difference_as_percent_of_the_mean_size": 2.0, "mean_absolute_difference_in_changes_between_members_as_percent_of_their_mean_size": 43.1}, "HSE06 against r²SCAN+rVV10": {"on_each_member's_sign": {"agree": 3, "disagree": 0}, "on_each_pair's_order": {"agree": 3, "disagree": 0}, "mean_difference": 7.2, "mean_absolute_difference_as_percent_of_the_mean_size": 2.1, "mean_absolute_difference_in_changes_between_members_as_percent_of_their_mean_size": 18.4}}}, {"quantity": "the barrier on the lowest free path found, in meV per formula unit", "methods_and_checks": ["DFT, from structures that the learned potential PET-MAD proposed. Each semilocal functional has its own relaxations, and any other method is a single point on those of r²SCAN+rVV10. A film is a bulk cell, strained from its own composition's stress-free wurtzite phase. A barrier is its top over the starting state, so it leaves out the larger climb from any lower structure on the way. On a free path the rows of atoms needn't reverse in step, so its barrier depends on the cell's size. The main method is r²SCAN+rVV10. The other methods have only the saddle that is highest in the main one. Barriers have no measured values. The nearest checks against measurements follow, for r²SCAN+rVV10. The steepest slope of a uniform reversal's energy against its polarisation, in stress-free cells, against alloy films' coercive fields: 4.0 times as large on 9 values (mark 50%). This missed our marks. In clamped AlScN it's 6 times. Films switch by nuclei and moving walls. That slope's relative changes, against those of coercive fields: the changes are 39% off; 12 of 14 go the right way. This met our marks."], "members": [{"member": "Mg", "r²SCAN+rVV10": 93.7, "r²SCAN": 89.0, "PBEsol": 87.6, "LDA": 93.3, "HSE06": 87.0}, {"member": "Ca", "r²SCAN+rVV10": 81.9, "r²SCAN": 77.9, "PBEsol": 76.1, "LDA": 81.0, "HSE06": 76.8}, {"member": "Zn", "r²SCAN+rVV10": 94.3, "r²SCAN": 90.3, "PBEsol": 88.7, "LDA": 93.8, "HSE06": 89.5}], "agreement": {"margin": 2.0, "all methods": {"on_each_member's_sign": {"agree": 3, "disagree": 0}, "on_each_pair's_order": {"agree": 2, "disagree": 0, "too_close_to_tell": 1}}, "r²SCAN against r²SCAN+rVV10": {"on_each_member's_sign": {"agree": 3, "disagree": 0}, "on_each_pair's_order": {"agree": 2, "disagree": 0, "too_close_to_tell": 1}, "mean_difference": -4.23, "mean_absolute_difference_as_percent_of_the_mean_size": 4.7, "mean_absolute_difference_in_changes_between_members_as_percent_of_their_mean_size": 5.6}, "PBEsol against r²SCAN+rVV10": {"on_each_member's_sign": {"agree": 3, "disagree": 0}, "on_each_pair's_order": {"agree": 2, "disagree": 0, "too_close_to_tell": 1}, "mean_difference": -5.83, "mean_absolute_difference_as_percent_of_the_mean_size": 6.5, "mean_absolute_difference_in_changes_between_members_as_percent_of_their_mean_size": 4.0}, "LDA against r²SCAN+rVV10": {"on_each_member's_sign": {"agree": 3, "disagree": 0}, "on_each_pair's_order": {"agree": 2, "disagree": 0, "too_close_to_tell": 1}, "mean_difference": -0.6, "mean_absolute_difference_as_percent_of_the_mean_size": 0.7, "mean_absolute_difference_in_changes_between_members_as_percent_of_their_mean_size": 4.0}, "HSE06 against r²SCAN+rVV10": {"on_each_member's_sign": {"agree": 3, "disagree": 0}, "on_each_pair's_order": {"agree": 2, "disagree": 0, "too_close_to_tell": 1}, "mean_difference": -5.53, "mean_absolute_difference_as_percent_of_the_mean_size": 6.2, "mean_absolute_difference_in_changes_between_members_as_percent_of_their_mean_size": 15.3}}}, {"quantity": "the polarisation that reverses by the layered hexagonal structure, in μC/cm²", "methods_and_checks": ["DFT, from structures that the learned potential PET-MAD proposed. Each semilocal functional has its own relaxations, and any other method is a single point on those of r²SCAN+rVV10. A film is a bulk cell, strained from its own composition's stress-free wurtzite phase. The nearest checks against measurements follow, for r²SCAN+rVV10. The polarisation, against the remanent one of AlScN, AlBN, AlYN, AlGdN, GaScN and ZnMgO films: 7% off on 15 values (mark 10%); the changes are 37% off; 6 of 6 go the right way. This met our marks."], "members": [{"member": "Mg", "r²SCAN+rVV10": 117.3, "r²SCAN": 117.2, "PBEsol": 117.1, "LDA": 119.0}, {"member": "Ca", "r²SCAN+rVV10": 114.4, "r²SCAN": 114.3, "PBEsol": 114.3, "LDA": 116.0}, {"member": "Zn", "r²SCAN+rVV10": 118.3, "r²SCAN": 118.1, "PBEsol": 118.1, "LDA": 120.1}], "agreement": {"margin": 0.3, "all methods": {"on_each_member's_sign": {"agree": 3, "disagree": 0}, "on_each_pair's_order": {"agree": 3, "disagree": 0}}, "r²SCAN against r²SCAN+rVV10": {"on_each_member's_sign": {"agree": 3, "disagree": 0}, "on_each_pair's_order": {"agree": 3, "disagree": 0}, "mean_difference": -0.133, "mean_absolute_difference_as_percent_of_the_mean_size": 0.1, "mean_absolute_difference_in_changes_between_members_as_percent_of_their_mean_size": 2.6}, "PBEsol against r²SCAN+rVV10": {"on_each_member's_sign": {"agree": 3, "disagree": 0}, "on_each_pair's_order": {"agree": 3, "disagree": 0}, "mean_difference": -0.167, "mean_absolute_difference_as_percent_of_the_mean_size": 0.1, "mean_absolute_difference_in_changes_between_members_as_percent_of_their_mean_size": 2.6}, "LDA against r²SCAN+rVV10": {"on_each_member's_sign": {"agree": 3, "disagree": 0}, "on_each_pair's_order": {"agree": 3, "disagree": 0}, "mean_difference": 1.7, "mean_absolute_difference_as_percent_of_the_mean_size": 1.5, "mean_absolute_difference_in_changes_between_members_as_percent_of_their_mean_size": 5.1}}}]}